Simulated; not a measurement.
{"formula": "SrCe2PuAs4", "space_group": "P2/m", "property": "orbital make-up of the electronic states", "method": {"name": "r²SCAN+rVV10, with Löwdin's projections of the states", "program": "our DFT code", "known_error": "In our tests on 61 crystals, our DFT code and VASP agreed within 0.05 eV on a centre and 1 point on a share nine times in ten, but another choice of orbitals often changes a share by 10 to 60% of itself, and typically moves a centre by 0.1 eV, or by 0.3 for an early metal's d and 0.7 for a metal's p."}, "notes": ["Our DFT code projects the states on free atoms' orbitals, made orthogonal by Löwdin's method, and our own script averages over energy, so counts and shares are approximate.", "A shell's centre is the mean energy of the middle 80% of its filled states, over all its element's atoms, and its marks are the means around their 10% and 90% points. Its count includes its share of the bonds, so a formally empty shell has one too.", "Energies are from the Fermi level, and states are counted down to −12 eV, or −17 for Ce 5d, Pu 6d, As 4s and As 4p. A shell may have gaps between its marks, so its centre is a mean and needn't be a level. Weight in a distant band can pull a mark far out, and the centre too.", "In reality the 5f states of Pu are much changed by spin–orbit coupling and by correlation, which are left out, so their figures are only a rough guide.", "Densities of states are of both spins, and are converged to about 5%, except beside narrow peaks and in dips. Those at the Fermi level are averaged over about 0.1 eV, so beside a steep edge they take in its tail.", "Most metals' empty p shells aren't projected on, so their neighbours' counts and shares take in part of that weight.", "The empty d shell of Sr is projected on for the shares, and not for the counts.", "The d shells of Sr, Ce and Pu are wide enough to take in part of the neighbours' states, so their weight in the filled states and at the Fermi level can be too high.", "These states are calculated without spin–orbit coupling, which would split Ce 4f.", "The remaining notes are on the crystal's structure and ground state.", "r²SCAN leaves the 4f electron of trivalent Ce at the Fermi level, which can make an insulator a metal. A partly filled 4f shell has several states in r²SCAN, and a calculation can end in one that is up to 0.1 eV per atom above the lowest.", "A partly filled 5f shell has several states in r²SCAN, and a calculation can end in one that is up to 0.1 eV per atom above the lowest, with another gap and another ranking of the magnetic orders. In our tests, r²SCAN's volumes for metals with moments on plutonium ran from 6% too small to 10% too large.", "The ground state's moments on plutonium are the spins alone, without the orbital moments that spin–orbit coupling brings. The real moments on plutonium, and their order, may be quite different, and in many such metals they vanish.", "Spin–orbit coupling, which is left out, splits the 5f bands of plutonium, and DFT can miss strong correlation in them, so the real states at the Fermi level may be quite different.", "r²SCAN+rVV10 can give a metal moments that are too large, or that the real one lacks, and can choose the wrong order."], "caution": "The crystal's structure or ground state is in some doubt; see the notes after the results.", "structure": {"cell": {"a": 7.395, "b": 4.265, "c": 7.415, "beta": 109.37}, "sites": [["Sr", "1a", 0, 0, 0], ["Ce", "1e", 0.5, 0.5, 0], ["Ce", "1g", 0.5, 0, 0.5], ["Pu", "1f", 0, 0.5, 0.5], ["As", "2m", 0.255, 0, 0.7393], ["As", "2n", 0.2656, 0.5, 0.2694]], "relaxed_in": "r²SCAN+rVV10", "starting_structure": "a calculated one from the Alexandria database"}, "values": {"filled_shells": {"Ce 5d": {"electrons_per_atom": 2.1, "centre_eV": null, "lower_mark_eV": null, "upper_mark_eV": -1.2}, "Ce 4f": {"electrons_per_atom": 1.1, "centre_eV": -0.54, "lower_mark_eV": -1.7, "upper_mark_eV": 0.0}, "Pu 6d": {"electrons_per_atom": 2.2, "centre_eV": null, "lower_mark_eV": null, "upper_mark_eV": -1.2}, "Pu 5f": {"electrons_per_atom": 5.3, "centre_eV": -0.98, "lower_mark_eV": -1.9, "upper_mark_eV": -0.3}, "As 4s": {"electrons_per_atom": 1.5, "centre_eV": -9.89, "lower_mark_eV": -10.3, "upper_mark_eV": -9.4}, "As 4p": {"electrons_per_atom": 3.9, "centre_eV": -1.86, "lower_mark_eV": -3.0, "upper_mark_eV": -1.0}}, "states_at_the_fermi_level_per_eV_per_atom": 0.63, "mean_states_per_eV_per_atom_in_ranges_from_the_fermi_level": {"−1.5 to 0 eV": 0.98, "−0.3 to 0 eV": 0.63, "0 to 0.3 eV": 0.6, "0 to 1.5 eV": 1.78}, "shares_at_the_fermi_level_percent": {"Ce 4f": 93, "Ce 5d": 2, "Pu 6d": 2, "Pu 5f": 1, "Sr 4d": 1, "As 4p": 1}, "states_at_the_fermi_level_per_eV_per_atom_of_its_element": {"Sr 4d": 0.043, "Ce 5d": 0.051, "Ce 4f": 2.34, "Pu 6d": 0.083, "Pu 5f": 0.054, "As 4s": 0.0, "As 4p": 0.01}}, "ground_state": {"method": "r²SCAN+rVV10", "program": "our DFT code", "energy_above_hull_meV_per_atom": 9, "magnetic_order": "ferrimagnetic", "kind_of_order_is_decided_in_this_method": false}, "notes_on_the_results": {"notes": ["Part of Ce 5d lies far down, among the s bands, which pull its lower mark down to −8.8 eV, and can pull its centre too, which comes out at −2.60 eV, so neither is given as a value.", "Part of Pu 6d lies far down, among the s bands, which pull its lower mark down to −10.0 eV, and can pull its centre too, which comes out at −3.17 eV, so neither is given as a value.", "Within 1.5 eV of the Fermi level the density of states, per eV and atom and averaged over about 0.1 eV, is highest (4.21) at +0.60 eV. It stays above half of that from +0.38 to +0.93 eV. Within 1.5 eV of the Fermi level it is lowest (0.34) at −0.15 eV.", "The remaining notes are on the crystal's structure and ground state.", "The magnetic order is undecided, since the lowest states are too close to rank with confidence.", "A further run with spin–orbit coupling ended with markedly other moments than the ground state's, which may or may not be the coupling's doing."]}, "run_times": {"this_property": ["Our DFT code, r²SCAN+rVV10 single point with density of states, 2 runs (8 atoms, 200 k-points, 1,600-point k-mesh for the density of states, spin-polarised): 6.0 to 6.2 min each on 16 vCPUs (Intel Xeon).", "Of these, the runs added for the analysis of the shells (methods run: r²SCAN+rVV10) used 95 vCPU-minutes.", "Of these, the runs added for the analysis of the Fermi level (methods run: r²SCAN+rVV10) used 1.7 vCPU-hours.", "A calculation may also rest on runs that weren't added for it."]}}